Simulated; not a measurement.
{"formula": "CsRb2K2ReO6", "space_group": "C2/m", "property": "electric field gradients and quadrupole couplings", "method": {"name": "r²SCAN", "program": "dft", "known_error": "In our tests on 74 crystals, 83 quadrupole couplings of various elements lay typically 10% from the measured ones, and within 25% four times in five, though small ones can be far off."}, "notes": ["The gradients are for atoms at rest. Vzz is the tensor's principal value of largest size. A coupling is the size of eQVzz/h, for the isotope's tabulated quadrupole moment Q (Stone, IAEA, INDC(NDS)-0833, 2021). A site's number counts its element's sites in the structure's order. The gradients are calculated with harder PAW data than usual, which can change the gradients at elements other than Re by about a tenth.", "Spin–orbit coupling is left out, which can move the gradients at and beside Re. In our tests it moved some heavy elements' by next to nothing, and Bi's in Bi₂Se₃ by over half.", "The remaining notes are on the crystal's structure and ground state.", "The gap in r²SCAN is typically 20 to 30% too narrow, by our tests."], "values": {"sites": {"Cs": {"Vzz_1e21_V_per_m2": -29.5, "asymmetry": 0.04, "isotope": "133Cs", "quadrupole_coupling_size_MHz": 2.45, "highest_NQR_line_MHz": 0.525}, "Rb": {"Vzz_1e21_V_per_m2": -11.4, "asymmetry": 0.17, "isotope": "87Rb", "quadrupole_coupling_size_MHz": 36.7, "highest_NQR_line_MHz": 18.5}, "K": {"Vzz_1e21_V_per_m2": 4.16, "asymmetry": 0.17, "isotope": "39K", "quadrupole_coupling_size_MHz": 6.07, "highest_NQR_line_MHz": 3.05}, "Re": {"Vzz_1e21_V_per_m2": 2.25, "asymmetry": 0.63, "Vzz_axis": "towards a neighbouring O", "isotope": "187Re", "quadrupole_coupling_size_MHz": 105, "highest_NQR_line_MHz": 29.7}, "O1": {"Vzz_1e21_V_per_m2": 2.55, "asymmetry": 0.02, "isotope": "17O", "quadrupole_coupling_size_MHz": 1.58, "highest_NQR_line_MHz": 0.473}, "O2": {"Vzz_1e21_V_per_m2": 2.62, "asymmetry": 0.1, "isotope": "17O", "quadrupole_coupling_size_MHz": 1.62, "highest_NQR_line_MHz": 0.486}}}, "structure": {"cell": {"a": 6.481, "b": 10.991, "c": 6.476, "beta": 107.17}, "sites": [["Cs", "2a", 0, 0, 0], ["Rb", "4g", 0, 0.3324, 0], ["K", "4h", 0, 0.1661, 0.5], ["Re", "2d", 0, 0.5, 0.5], ["O", "4i", 0.3188, 0, 0.684], ["O", "8j", 0.1747, 0.3777, 0.6736]], "relaxed_in": "r²SCAN", "starting_structure": "a calculated one from the Open Quantum Materials Database"}, "ground_state": {"method": "r²SCAN", "program": "dft", "energy_above_hull_meV_per_atom": 9, "magnetic_order": "none"}, "notes_on_the_results": {"notes": ["By Löwdin's projections, Re's d orbitals hold 4.53 electrons, and dxy + dx²−y² − (dxz + dyz)/2 − dz² is +0.01, with z along the axis of Vzz. These counts move charge from anions to cations, so they compare only between sites with like neighbours, and to about 0.03 electron. A positive imbalance makes Vzz more positive, but uneven p orbitals, which aren't counted, often outweigh it."]}, "run_times": {"this_property": ["r²SCAN single point with electric field gradients (12 atoms, 192 k-points, 800 eV cutoff): 36 s on 4 vCPUs (AMD EPYC).", "r²SCAN single point (12 atoms, 192 k-points): 40 s on 4 vCPUs (Intel Xeon).", "Together these used 5.1 vCPU-minutes."]}}